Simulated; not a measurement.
{"series": "On fluorides and fluorinated surfaces, a metal atom takes 3 HCOO in exchange for the surface's halide", "what_changes": "the surface", "about": "These values are gathered from the members' own records, and the series may have further members that aren't given here. A pair of members is compared in the methods that have both. The methods disagree on it if two put it in opposite orders, each by more than any stated margin, and it's otherwise too close to tell if one is within that margin. Signs are counted likewise. A percentage is null where the mean size is within the margin. Agreement between methods doesn't show that they're right.", "quantities": [{"quantity": "the energy to take up the last ligand from its acid, in eV", "methods_and_checks": ["A model of a step in thermal atomic layer etching. Materials and reagents are varied systematically, so this pair needn't be a known or workable etch. Each value is the energy of its equation's right side less the left, so a large positive one is a very unfavourable step. What isn't in square brackets is a gas. Each gas is the one written molecule, though some would condense or form dimers, as those of Al and Ga do strongly. Plane-wave PAW DFT, with no zero-point terms. Learned potentials proposed the structures, r²SCAN+rVV10 converged them, and any other method is a single point on those. RPBE has no dispersion term, so can put a state that dispersion binds, as it does a large adsorbed molecule, far too high. This sort missed our check against the temperatures at which chlorosilanes and TiCl₄ begin to etch fluoride powders, which tests only an order. Over 17 cases, the energy of an atom's whole removal from one flat face in r²SCAN+rVV10 put 28 of 38 like pairs (74%) in the measured order, where the mark was 75% and chance gives 50%. Those cases rest on seven slabs, and no other ligand or sort of surface was tested. With two or more ligands on the atom, one search alone can miss a far lower form. "], "members": [{"member": "GaF₃(01-12) at its fivefold site", "note": "[Ga with 2 HCOO] + HCOOH → [Ga with 3 HCOO] + HF. By a learned potential, the surface with 3 HCOO on its Ga atom and 3 F fewer is metastable by about 1.3 eV.", "r²SCAN+rVV10": 0.29, "HSE06-D3(BJ)": 0.46, "rev-vdW-DF2": 0.41, "RPBE": 1.13, "ωB97M-V": 0.26}, {"member": "GaF₃(01-12) at its sixfold site", "note": "[Ga with 2 HCOO] + HCOOH → [Ga with 3 HCOO] + HF. By a learned potential, the surface with 3 HCOO on its Ga atom and 3 F fewer is metastable by about 1.0 eV.", "r²SCAN+rVV10": -0.02, "HSE06-D3(BJ)": 0.1, "rev-vdW-DF2": 0.09, "RPBE": 0.7, "ωB97M-V": -0.01}, {"member": "GaF₃(01-12) with one added GaF₃ unit", "note": "[Ga with 2 HCOO] + HCOOH → [Ga with 3 HCOO] + HF. By a learned potential, the surface with 2 HCOO on its Ga atom and 2 F fewer is metastable by about 0.4 eV.", "r²SCAN+rVV10": -0.62, "HSE06-D3(BJ)": -0.52, "rev-vdW-DF2": -0.5, "RPBE": 0.08, "ωB97M-V": -0.63}, {"member": "HfF₄(100)", "note": "[Hf with 2 HCOO] + HCOOH → [Hf with 3 HCOO] + HF.", "r²SCAN+rVV10": -0.36, "HSE06-D3(BJ)": -0.29, "rev-vdW-DF2": -0.25, "RPBE": 0.33, "ωB97M-V": -0.45}, {"member": "HfF₄(100) with one added HfF₄ unit", "note": "[Hf with 2 HCOO] + HCOOH → [Hf with 3 HCOO] + HF. It starts from a rebuilt surface, 0.09 eV below the prepared one in r²SCAN+rVV10, in which the Hf atom has 6 F as neighbours. HSE06-D3(BJ), rev-vdW-DF2 and above all RPBE put the prepared surface below the rebuilt one, which shifts their values wherever only one side is rebuilt.", "r²SCAN+rVV10": -0.14, "HSE06-D3(BJ)": -0.25, "rev-vdW-DF2": -0.15, "RPBE": -0.06, "ωB97M-V": -0.17}, {"member": "InF₃(01-12)", "note": "[In with 2 HCOO] + HCOOH → [In with 3 HCOO] + HF. By a learned potential, the surface with 3 HCOO on its In atom and 3 F fewer is metastable by about 0.7 eV.", "r²SCAN+rVV10": 0.1, "HSE06-D3(BJ)": 0.11, "rev-vdW-DF2": 0.13, "RPBE": 0.58, "ωB97M-V": 0.1}, {"member": "LaF₃(0001)", "note": "[La with 2 HCOO] + HCOOH → [La with 3 HCOO] + HF.", "r²SCAN+rVV10": -0.04, "HSE06-D3(BJ)": -0.07, "rev-vdW-DF2": 0.04, "RPBE": 0.48, "ωB97M-V": -0.1}, {"member": "ScF₃(100) at its fivefold site", "note": "[Sc with 2 HCOO] + HCOOH → [Sc with 3 HCOO] + HF. By a learned potential, the surface with 3 HCOO on its Sc atom and 3 F fewer is metastable by about 1.1 eV. Its own record lists a doubt.", "r²SCAN+rVV10": 0.06, "HSE06-D3(BJ)": 0.23, "rev-vdW-DF2": 0.23, "RPBE": 0.82, "ωB97M-V": 0.05}, {"member": "ScF₃(100) at its sixfold site", "note": "[Sc with 2 HCOO] + HCOOH → [Sc with 3 HCOO] + HF. By a learned potential, the surface with 3 HCOO on its Sc atom and 3 F fewer is metastable by about 0.7 eV. Its own record lists a doubt.", "r²SCAN+rVV10": 0.09, "rev-vdW-DF2": 0.2, "RPBE": 0.69, "ωB97M-V": 0.1}, {"member": "SnF₄(001)", "note": "[Sn with 2 HCOO] + HCOOH → [Sn with 3 HCOO] + HF.", "r²SCAN+rVV10": 0.06, "HSE06-D3(BJ)": 0.05, "rev-vdW-DF2": 0.14, "RPBE": 0.57, "ωB97M-V": 0.03}, {"member": "YF₃(010)", "note": "[Y with 2 HCOO] + HCOOH → [Y with 3 HCOO] + HF.", "r²SCAN+rVV10": -0.11, "HSE06-D3(BJ)": -0.1, "rev-vdW-DF2": -0.02, "RPBE": 0.46, "ωB97M-V": -0.16}, {"member": "amorphous AlF₃", "note": "[Al with 2 HCOO] + HCOOH → [Al with 3 HCOO] + HF. With 2 HCOO, 1 of the surface's own F has gone to a new site, and that state's energy includes this, on which the methods can differ much. With 3 HCOO, 1 of the surface's own F has gone to a new site, and that state's energy includes this, on which the methods can differ much. Its own record lists a doubt.", "r²SCAN+rVV10": 0.58, "HSE06-D3(BJ)": 0.54, "rev-vdW-DF2": 0.59, "RPBE": 1.0, "ωB97M-V": 0.52}, {"member": "amorphous AlOF", "note": "[Al with 2 HCOO] + HCOOH → [Al with 3 HCOO] + HF. It starts from a rebuilt surface, 0.21 eV below the prepared one in r²SCAN+rVV10, in which the Al atom has 4 F and 2 O as neighbours. An O and an F have also traded sites about 5 Å from that atom, which gives 0.05 eV of that gain. With 2 HCOO, 1 of the surface's own O has changed site. That state's energy includes this, on which the methods can differ much. With 3 HCOO, 1 of the surface's own O has changed site. That state's energy includes this, on which the methods can differ much. By a learned potential, the surface with 2 HCOO on its Al atom and 2 F fewer is metastable by about 0.2 eV. Its own record lists a doubt.", "r²SCAN+rVV10": 0.68, "HSE06-D3(BJ)": 0.66, "rev-vdW-DF2": 0.73, "RPBE": 1.25, "ωB97M-V": 0.62}, {"member": "amorphous Al₂O₃ with 7.2 F per nm²", "note": "[Al with 2 HCOO] + HCOOH → [Al with 3 HCOO] + HF. With 2 HCOO, the Al atom has moved 2.9 Å from its site. With 3 HCOO, the Al atom has moved 3.0 Å from its site. The whole face can rebuild to a lower form. Its own record lists a doubt.", "r²SCAN+rVV10": 0.13, "HSE06-D3(BJ)": 0.13, "rev-vdW-DF2": 0.32, "ωB97M-V": 0.06}, {"member": "amorphous GaF₃", "note": "[Ga with 2 HCOO] + HCOOH → [Ga with 3 HCOO] + HF. Its own record lists a doubt.", "r²SCAN+rVV10": 0.08, "HSE06-D3(BJ)": 0.05, "rev-vdW-DF2": 0.08, "RPBE": 0.58, "ωB97M-V": 0.03}, {"member": "amorphous HfF₄", "note": "[Hf with 2 HCOO] + HCOOH → [Hf with 3 HCOO] + HF. Its own record lists a doubt.", "r²SCAN+rVV10": 0.05, "HSE06-D3(BJ)": 0.08, "rev-vdW-DF2": 0.11, "RPBE": 0.57, "ωB97M-V": 0.02}, {"member": "amorphous HfOF₂", "note": "[Hf with 2 HCOO] + HCOOH → [Hf with 3 HCOO] + HF. It starts from a rebuilt surface, 0.24 eV below the prepared one in r²SCAN+rVV10, in which the Hf atom has moved 2.1 Å and has 6 F and 1 O as neighbours. With 3 HCOO, the Hf atom has moved 2.3 Å from its place in the rebuilt surface. Its own record lists a doubt.", "r²SCAN+rVV10": 0.03, "HSE06-D3(BJ)": -0.03, "rev-vdW-DF2": 0.11, "ωB97M-V": 0.0}, {"member": "amorphous HfO₂ with 6.7 F per nm²", "note": "[Hf with 2 HCOO] + HCOOH → [Hf with 3 HCOO] + HF. It starts from a rebuilt surface, 0.21 eV below the prepared one in r²SCAN+rVV10, in which the Hf atom has 5 F and 1 O as neighbours. An O and an F beside that atom have traded sites. With 2 HCOO, 1 of the surface's own O has changed site. That state's energy includes this, on which the methods can differ much. With 3 HCOO, 1 of the surface's own O has changed site. That state's energy includes this, on which the methods can differ much. By a learned potential, the surface with 3 HCOO on its Hf atom and 3 F fewer is metastable by about 0.3 eV. The whole face can rebuild to a lower form. Its own record lists a doubt.", "r²SCAN+rVV10": 0.06, "HSE06-D3(BJ)": 0.06, "rev-vdW-DF2": 0.15, "RPBE": 0.54, "ωB97M-V": 0.07}, {"member": "fluorinated anatase TiO₂(101), with 10.3 F per nm²", "note": "[Ti with 2 HCOO] + HCOOH → [Ti with 3 HCOO] + HF. With 3 HCOO, 1 of the surface's own O has changed site. That state's energy includes this, on which the methods can differ much. With 3 HCOO, the Ti atom has moved 2.8 Å from its site, and is already partly removed.", "r²SCAN+rVV10": 0.29, "HSE06-D3(BJ)": 0.1, "rev-vdW-DF2": 0.2, "RPBE": 0.02, "ωB97M-V": 0.17}, {"member": "fluorinated bixbyite In₂O₃(111), with 3.4 F per nm²", "note": "[In with 2 HCOO] + HCOOH → [In with 3 HCOO] + HF. By a learned potential, the surface with 3 HCOO on its In atom and 3 F fewer is metastable by about 1.6 eV.", "r²SCAN+rVV10": 0.0, "HSE06-D3(BJ)": -0.04, "rev-vdW-DF2": 0.11, "RPBE": 0.59, "ωB97M-V": -0.06}, {"member": "fluorinated bixbyite Y₂O₃(111), with 3.1 F per nm²", "note": "[Y with 2 HCOO] + HCOOH → [Y with 3 HCOO] + HF. By a learned potential, the surface with 2 HCOO on its Y atom and 2 F fewer is metastable by about 0.6 eV.", "r²SCAN+rVV10": 0.14, "HSE06-D3(BJ)": 0.08, "rev-vdW-DF2": 0.19, "RPBE": 0.57, "ωB97M-V": 0.11}, {"member": "fluorinated monoclinic HfO₂(-111), with 18.3 F per nm²", "note": "[Hf with 2 HCOO] + HCOOH → [Hf with 3 HCOO] + HF. It starts from a rebuilt surface, 1.19 eV below the prepared one in r²SCAN+rVV10, in which the Hf atom has already come out onto the surface, 6.3 Å from its site, and has 6 F as neighbours. An O and an F have also traded sites 8 Å from that atom, which gives 0.2 eV of that gain. With 2 HCOO, 1 of the surface's own O has changed site. That state's energy includes this, on which the methods can differ much. With 2 HCOO, the Hf atom has moved 5.9 Å from its place in the rebuilt surface. With 3 HCOO, 1 of the surface's own O has changed site. That state's energy includes this, on which the methods can differ much. With 3 HCOO, the Hf atom has moved 5.7 Å from its place in the rebuilt surface. The whole face can rebuild to a lower form. Its own record lists a doubt.", "r²SCAN+rVV10": -0.22, "HSE06-D3(BJ)": -0.09, "rev-vdW-DF2": -0.08, "RPBE": 0.58, "ωB97M-V": -0.38}, {"member": "fluorinated monoclinic ZrO₂(-111), with 18.0 F per nm²", "note": "[Zr with 2 HCOO] + HCOOH → [Zr with 3 HCOO] + HF. It starts from a rebuilt surface, 0.85 eV below the prepared one in r²SCAN+rVV10, in which the Zr atom has already come out onto the surface, 6.4 Å from its site, and has 6 F as neighbours. An O and an F have also traded sites 8 Å from that atom, which gives 0.2 eV of that gain. With 2 HCOO, 2 of the surface's own O have changed site. That state's energy includes this, on which the methods can differ much. With 2 HCOO, the Zr atom has sunk back towards the slab, which undoes part of the rebuilding. With 3 HCOO, 1 of the surface's own O has changed site. That state's energy includes this, on which the methods can differ much. With 3 HCOO, the Zr atom has moved 5.7 Å from its place in the rebuilt surface. The whole face can rebuild to a lower form. Its own record lists a doubt.", "r²SCAN+rVV10": -0.23, "HSE06-D3(BJ)": -0.29, "rev-vdW-DF2": -0.25, "RPBE": -0.08, "ωB97M-V": -0.33}, {"member": "fluorinated rutile SnO₂(110), with 9.3 F per nm²", "note": "[Sn with 2 HCOO] + HCOOH → [Sn with 3 HCOO] + HF. With 2 HCOO, 2 of the surface's own O have changed site. That state's energy includes this, on which the methods can differ much. By a learned potential, the surface with 2 HCOO on its Sn atom and 2 F fewer is metastable by about 3.2 eV. Its own record lists a doubt.", "r²SCAN+rVV10": 0.46, "HSE06-D3(BJ)": 0.7, "RPBE": 1.25, "ωB97M-V": 0.5}, {"member": "fluorinated α-Al₂O₃(0001), with 10.2 F per nm²", "note": "[Al with 2 HCOO] + HCOOH → [Al with 3 HCOO] + HF. It starts from a rebuilt surface, 0.97 eV below the prepared one in r²SCAN+rVV10, in which the Al atom has moved 5.5 Å and has 3 F and 3 O as neighbours. Its own record lists a doubt.", "r²SCAN+rVV10": 0.28, "HSE06-D3(BJ)": 0.35, "rev-vdW-DF2": 0.39, "RPBE": 0.93, "ωB97M-V": 0.24}, {"member": "fluorinated α-Al₂O₃(0001), with 15.3 F per nm²", "note": "[Al with 2 HCOO] + HCOOH → [Al with 3 HCOO] + HF. With 3 HCOO, the Al atom has moved 1.7 Å from its site, and is already partly removed. Its own record lists a doubt.", "r²SCAN+rVV10": -0.26, "HSE06-D3(BJ)": -0.08, "rev-vdW-DF2": -0.29, "RPBE": 0.17}, {"member": "fluorinated β-Ga₂O₃(010), with 11.6 F per nm²", "note": "[Ga with 2 HCOO] + HCOOH → [Ga with 3 HCOO] + HF. By a learned potential, the surface with 3 HCOO on its Ga atom and 3 F fewer is metastable by about 0.9 eV. The whole face can rebuild to a lower form.", "r²SCAN+rVV10": 0.09, "rev-vdW-DF2": 0.17, "RPBE": 0.6, "ωB97M-V": 0.1}, {"member": "α-AlF₃(01-12) at its fivefold site", "note": "[Al with 2 HCOO] + HCOOH → [Al with 3 HCOO] + HF. With 3 HCOO, 1 of the surface's own F has gone to a new site, and that state's energy includes this, on which the methods can differ much. By a learned potential, the surface with 3 HCOO on its Al atom and 3 F fewer is metastable by about 2.1 eV.", "r²SCAN+rVV10": 0.67, "HSE06-D3(BJ)": 0.74, "rev-vdW-DF2": 0.78, "ωB97M-V": 0.63}, {"member": "α-AlF₃(01-12) at its sixfold site", "note": "[Al with 2 HCOO] + HCOOH → [Al with 3 HCOO] + HF. By a learned potential, the surface with 2 HCOO on its Al atom and 2 F fewer is metastable by about 0.8 eV.", "r²SCAN+rVV10": 0.19, "HSE06-D3(BJ)": 0.28, "rev-vdW-DF2": 0.29, "RPBE": 0.88, "ωB97M-V": 0.16}, {"member": "α-AlF₃(01-12) with one added AlF₃ unit", "note": "[Al with 2 HCOO] + HCOOH → [Al with 3 HCOO] + HF. With 2 HCOO, the Al atom has moved 3.7 Å from its site. With 3 HCOO, the Al atom has moved 3.7 Å from its site.", "r²SCAN+rVV10": -0.45, "HSE06-D3(BJ)": -0.39, "rev-vdW-DF2": -0.36, "RPBE": 0.18, "ωB97M-V": -0.51}, {"member": "α-AlF₃(11-20)", "note": "[Al with 2 HCOO] + HCOOH → [Al with 3 HCOO] + HF. By a learned potential, the surface with 3 HCOO on its Al atom and 3 F fewer is metastable by about 0.3 eV.", "r²SCAN+rVV10": -0.16, "HSE06-D3(BJ)": -0.13, "rev-vdW-DF2": -0.05, "RPBE": 0.4, "ωB97M-V": -0.18}, {"member": "β-ZrF₄(-111)", "note": "[Zr with 2 HCOO] + HCOOH → [Zr with 3 HCOO] + HF.", "r²SCAN+rVV10": -0.05, "HSE06-D3(BJ)": 0.1, "ωB97M-V": -0.1}, {"member": "β-ZrF₄(100)", "note": "[Zr with 2 HCOO] + HCOOH → [Zr with 3 HCOO] + HF.", "r²SCAN+rVV10": -0.3, "HSE06-D3(BJ)": -0.2, "rev-vdW-DF2": -0.19, "RPBE": 0.4, "ωB97M-V": -0.35}, {"member": "β-ZrF₄(100) with one added ZrF₄ unit", "note": "[Zr with 2 HCOO] + HCOOH → [Zr with 3 HCOO] + HF. It starts from a rebuilt surface, 0.06 eV below the prepared one in r²SCAN+rVV10, in which the Zr atom has 6 F as neighbours. HSE06-D3(BJ), rev-vdW-DF2 and above all RPBE put the prepared surface below the rebuilt one, which shifts their values wherever only one side is rebuilt.", "r²SCAN+rVV10": -0.07, "HSE06-D3(BJ)": -0.18, "rev-vdW-DF2": -0.08, "RPBE": -0.01, "ωB97M-V": -0.09}]}, {"quantity": "the energy for the atom to leave with its ligands, in eV", "methods_and_checks": ["A model of a step in thermal atomic layer etching. Materials and reagents are varied systematically, so this pair needn't be a known or workable etch. Each value is the energy of its equation's right side less the left, so a large positive one is a very unfavourable step. What isn't in square brackets is a gas. Each gas is the one written molecule, though some would condense or form dimers, as those of Al and Ga do strongly. Plane-wave PAW DFT, with no zero-point terms. Learned potentials proposed the structures, r²SCAN+rVV10 converged them, and any other method is a single point on those. RPBE has no dispersion term, so can put a state that dispersion binds, as it does a large adsorbed molecule, far too high. This sort missed our check against the temperatures at which chlorosilanes and TiCl₄ begin to etch fluoride powders, which tests only an order. Over 17 cases, the energy of an atom's whole removal from one flat face in r²SCAN+rVV10 put 28 of 38 like pairs (74%) in the measured order, where the mark was 75% and chance gives 50%. Those cases rest on seven slabs, and no other ligand or sort of surface was tested. With two or more ligands on the atom, one search alone can miss a far lower form. "], "members": [{"member": "GaF₃(01-12) at its fivefold site", "note": "[Ga with 3 HCOO] → [vacancy] + Ga(HCOO)₃. By a learned potential, the surface with 3 HCOO on its Ga atom and 3 F fewer is metastable by about 1.3 eV. In r²SCAN+rVV10 the vacancy can heal by 1.1 eV.", "r²SCAN+rVV10": 5.27, "HSE06-D3(BJ)": 4.43, "rev-vdW-DF2": 3.98, "RPBE": 1.02, "ωB97M-V": 5.17}, {"member": "GaF₃(01-12) at its sixfold site", "note": "[Ga with 3 HCOO] → [vacancy] + Ga(HCOO)₃. By a learned potential, the surface with 3 HCOO on its Ga atom and 3 F fewer is metastable by about 1.0 eV. In r²SCAN+rVV10 the vacancy can heal by 1.0 eV.", "r²SCAN+rVV10": 5.55, "HSE06-D3(BJ)": 4.8, "rev-vdW-DF2": 4.29, "RPBE": 1.45, "ωB97M-V": 5.35}, {"member": "GaF₃(01-12) with one added GaF₃ unit", "note": "[Ga with 3 HCOO] → [vacancy] + Ga(HCOO)₃.", "r²SCAN+rVV10": 4.15, "HSE06-D3(BJ)": 3.67, "rev-vdW-DF2": 3.27, "RPBE": 1.15, "ωB97M-V": 4.12}, {"member": "HfF₄(100)", "note": "[Hf with 3 HCOO] → [vacancy] + HfF(HCOO)₃.", "r²SCAN+rVV10": 5.31, "HSE06-D3(BJ)": 4.82, "rev-vdW-DF2": 4.08, "RPBE": 0.94, "ωB97M-V": 5.45}, {"member": "HfF₄(100) with one added HfF₄ unit", "note": "[Hf with 3 HCOO] → [vacancy] + HfF(HCOO)₃. It starts from a rebuilt surface, 0.09 eV below the prepared one in r²SCAN+rVV10, in which the Hf atom has 6 F as neighbours. HSE06-D3(BJ), rev-vdW-DF2 and above all RPBE put the prepared surface below the rebuilt one, which shifts their values wherever only one side is rebuilt.", "r²SCAN+rVV10": 3.78, "HSE06-D3(BJ)": 3.43, "rev-vdW-DF2": 2.97, "RPBE": 0.69, "ωB97M-V": 3.93}, {"member": "InF₃(01-12)", "note": "[In with 3 HCOO] → [vacancy] + In(HCOO)₃. By a learned potential, the surface with 3 HCOO on its In atom and 3 F fewer is metastable by about 0.7 eV.", "r²SCAN+rVV10": 4.04, "HSE06-D3(BJ)": 3.66, "rev-vdW-DF2": 3.13, "RPBE": 0.95, "ωB97M-V": 3.95}, {"member": "LaF₃(0001)", "note": "[La with 3 HCOO] → [vacancy] + La(HCOO)₃.", "r²SCAN+rVV10": 6.28, "HSE06-D3(BJ)": 5.98, "rev-vdW-DF2": 5.33, "RPBE": 2.29, "ωB97M-V": 6.59}, {"member": "ScF₃(100) at its fivefold site", "note": "[Sc with 3 HCOO] → [vacancy] + Sc(HCOO)₃. By a learned potential, the surface with 3 HCOO on its Sc atom and 3 F fewer is metastable by about 1.1 eV. In r²SCAN+rVV10 the vacancy can heal by 0.5 eV. Its own record lists a doubt.", "r²SCAN+rVV10": 5.61, "HSE06-D3(BJ)": 5.82, "rev-vdW-DF2": 5.11, "RPBE": 3.76, "ωB97M-V": 5.74}, {"member": "ScF₃(100) at its sixfold site", "note": "[Sc with 3 HCOO] → [vacancy] + Sc(HCOO)₃. By a learned potential, the surface with 3 HCOO on its Sc atom and 3 F fewer is metastable by about 0.7 eV. Its own record lists a doubt.", "r²SCAN+rVV10": 5.02, "HSE06-D3(BJ)": 5.39, "rev-vdW-DF2": 4.59, "RPBE": 3.36, "ωB97M-V": 5.08}, {"member": "SnF₄(001)", "note": "[Sn with 3 HCOO] → [vacancy] + SnF(HCOO)₃.", "r²SCAN+rVV10": 3.81, "HSE06-D3(BJ)": 3.32, "rev-vdW-DF2": 2.69, "RPBE": 0.28, "ωB97M-V": 3.73}, {"member": "YF₃(010)", "note": "[Y with 3 HCOO] → [vacancy] + Y(HCOO)₃.", "r²SCAN+rVV10": 6.4, "HSE06-D3(BJ)": 5.75, "rev-vdW-DF2": 5.35, "RPBE": 2.21, "ωB97M-V": 6.58}, {"member": "amorphous AlF₃", "note": "[Al with 3 HCOO] → [vacancy] + Al(HCOO)₃. With 3 HCOO, 1 of the surface's own F has gone to a new site, and that state's energy includes this, on which the methods can differ much. Its own record lists a doubt.", "r²SCAN+rVV10": 4.61, "HSE06-D3(BJ)": 4.23, "rev-vdW-DF2": 3.94, "RPBE": 1.84, "ωB97M-V": 4.55}, {"member": "amorphous AlOF", "note": "[Al with 3 HCOO] → [vacancy] + Al(HCOO)₃. It starts from a rebuilt surface, 0.21 eV below the prepared one in r²SCAN+rVV10, in which the Al atom has 4 F and 2 O as neighbours. An O and an F have also traded sites about 5 Å from that atom, which gives 0.05 eV of that gain. With 3 HCOO, 1 of the surface's own O has changed site. That state's energy includes this, on which the methods can differ much. Around the vacancy, 1 of the surface's own O has changed site. That state's energy includes this, on which the methods can differ much. In r²SCAN+rVV10 the vacancy can heal by 0.8 eV. Its own record lists a doubt.", "r²SCAN+rVV10": 5.38, "HSE06-D3(BJ)": 5.12, "rev-vdW-DF2": 4.4, "RPBE": 1.63, "ωB97M-V": 5.38}, {"member": "amorphous Al₂O₃ with 7.2 F per nm²", "note": "[Al with 3 HCOO] → [vacancy] + Al(HCOO)₃. With 3 HCOO, the Al atom has moved 3.0 Å from its site. The whole face can rebuild to a lower form. Its own record lists a doubt.", "r²SCAN+rVV10": 3.74, "HSE06-D3(BJ)": 3.6, "rev-vdW-DF2": 3.13, "ωB97M-V": 3.81}, {"member": "amorphous GaF₃", "note": "[Ga with 3 HCOO] → [vacancy] + Ga(HCOO)₃. In r²SCAN+rVV10 the vacancy can heal by 0.1 eV. Its own record lists a doubt.", "r²SCAN+rVV10": 3.02, "HSE06-D3(BJ)": 2.79, "rev-vdW-DF2": 2.37, "RPBE": 0.82, "ωB97M-V": 3.02}, {"member": "amorphous HfF₄", "note": "[Hf with 3 HCOO] → [vacancy] + HfF(HCOO)₃. Its own record lists a doubt.", "r²SCAN+rVV10": 4.03, "HSE06-D3(BJ)": 3.79, "rev-vdW-DF2": 3.22, "ωB97M-V": 4.17}, {"member": "amorphous HfOF₂", "note": "[Hf with 3 HCOO] → [vacancy] + HfF(HCOO)₃. It starts from a rebuilt surface, 0.24 eV below the prepared one in r²SCAN+rVV10, in which the Hf atom has moved 2.1 Å and has 6 F and 1 O as neighbours. With 3 HCOO, the Hf atom has moved 2.3 Å from its place in the rebuilt surface. Its own record lists a doubt.", "r²SCAN+rVV10": 4.19, "HSE06-D3(BJ)": 3.86, "rev-vdW-DF2": 3.29, "RPBE": 0.78, "ωB97M-V": 4.33}, {"member": "amorphous HfO₂ with 6.7 F per nm²", "note": "[Hf with 3 HCOO] → [vacancy] + HfF(HCOO)₃. It starts from a rebuilt surface, 0.21 eV below the prepared one in r²SCAN+rVV10, in which the Hf atom has 5 F and 1 O as neighbours. An O and an F beside that atom have traded sites. With 3 HCOO, 1 of the surface's own O has changed site. That state's energy includes this, on which the methods can differ much. Around the vacancy, 1 of the surface's own O has changed site. That state's energy includes this, on which the methods can differ much. By a learned potential, the surface with 3 HCOO on its Hf atom and 3 F fewer is metastable by about 0.3 eV. The whole face can rebuild to a lower form. Its own record lists a doubt.", "r²SCAN+rVV10": 5.44, "HSE06-D3(BJ)": 5.22, "rev-vdW-DF2": 4.47, "RPBE": 1.93, "ωB97M-V": 5.65}, {"member": "fluorinated anatase TiO₂(101), with 10.3 F per nm²", "note": "[Ti with 3 HCOO] → [vacancy] + TiF(HCOO)₃. With 3 HCOO, 1 of the surface's own O has changed site. That state's energy includes this, on which the methods can differ much. With 3 HCOO, the Ti atom has moved 2.8 Å from its site, and is already partly removed. Around the vacancy, 1 of the surface's own O has changed site. That state's energy includes this, on which the methods can differ much.", "r²SCAN+rVV10": 3.51, "HSE06-D3(BJ)": 3.76, "rev-vdW-DF2": 3.02, "RPBE": 1.32, "ωB97M-V": 3.65}, {"member": "fluorinated bixbyite In₂O₃(111), with 3.4 F per nm²", "note": "[In with 3 HCOO] → [vacancy] + In(HCOO)₃. By a learned potential, the surface with 3 HCOO on its In atom and 3 F fewer is metastable by about 1.6 eV.", "r²SCAN+rVV10": 5.17, "HSE06-D3(BJ)": 4.99, "rev-vdW-DF2": 3.96, "ωB97M-V": 5.47}, {"member": "fluorinated bixbyite Y₂O₃(111), with 3.1 F per nm²", "note": "[Y with 3 HCOO] → [vacancy] + Y(HCOO)₃. By a learned potential, the surface with 3 HCOO on its Y atom and 3 F fewer is metastable by about 0.6 eV.", "r²SCAN+rVV10": 7.47, "HSE06-D3(BJ)": 7.37, "rev-vdW-DF2": 6.62, "RPBE": 4.08, "ωB97M-V": 7.78}, {"member": "fluorinated monoclinic HfO₂(-111), with 18.3 F per nm²", "note": "[Hf with 3 HCOO] → [vacancy] + HfF(HCOO)₃. It starts from a rebuilt surface, 1.19 eV below the prepared one in r²SCAN+rVV10, in which the Hf atom has already come out onto the surface, 6.3 Å from its site, and has 6 F as neighbours. An O and an F have also traded sites 8 Å from that atom, which gives 0.2 eV of that gain. With 3 HCOO, 1 of the surface's own O has changed site. That state's energy includes this, on which the methods can differ much. With 3 HCOO, the Hf atom has moved 5.7 Å from its place in the rebuilt surface. The whole face can rebuild to a lower form. Its own record lists a doubt.", "r²SCAN+rVV10": 4.16, "HSE06-D3(BJ)": 3.94, "rev-vdW-DF2": 3.24, "RPBE": 0.42, "ωB97M-V": 4.38}, {"member": "fluorinated monoclinic ZrO₂(-111), with 18.0 F per nm²", "note": "[Zr with 3 HCOO] → [vacancy] + ZrF(HCOO)₃. It starts from a rebuilt surface, 0.85 eV below the prepared one in r²SCAN+rVV10, in which the Zr atom has already come out onto the surface, 6.4 Å from its site, and has 6 F as neighbours. An O and an F have also traded sites 8 Å from that atom, which gives 0.2 eV of that gain. With 3 HCOO, 1 of the surface's own O has changed site. That state's energy includes this, on which the methods can differ much. With 3 HCOO, the Zr atom has moved 5.7 Å from its place in the rebuilt surface. The whole face can rebuild to a lower form. Its own record lists a doubt.", "r²SCAN+rVV10": 4.0, "HSE06-D3(BJ)": 3.9, "rev-vdW-DF2": 3.2, "RPBE": 0.39, "ωB97M-V": 4.24}, {"member": "fluorinated rutile SnO₂(110), with 9.3 F per nm²", "note": "[Sn with 3 HCOO] → [vacancy] + SnF(HCOO)₃. By a learned potential, the surface with 3 HCOO on its Sn atom and 3 F fewer is metastable by about 3.2 eV. Its own record lists a doubt.", "r²SCAN+rVV10": 4.29, "HSE06-D3(BJ)": 4.04, "rev-vdW-DF2": 3.25, "RPBE": 0.5, "ωB97M-V": 4.42}, {"member": "fluorinated α-Al₂O₃(0001), with 10.2 F per nm²", "note": "[Al with 3 HCOO] → [vacancy] + Al(HCOO)₃. It starts from a rebuilt surface, 0.97 eV below the prepared one in r²SCAN+rVV10, in which the Al atom has moved 5.5 Å and has 3 F and 3 O as neighbours. Its own record lists a doubt.", "r²SCAN+rVV10": 5.19, "HSE06-D3(BJ)": 5.12, "rev-vdW-DF2": 4.59, "RPBE": 2.78, "ωB97M-V": 5.17}, {"member": "fluorinated α-Al₂O₃(0001), with 15.3 F per nm²", "note": "[Al with 3 HCOO] → [vacancy] + Al(HCOO)₃. With 3 HCOO, the Al atom has moved 1.7 Å from its site, and is already partly removed. Its own record lists a doubt.", "r²SCAN+rVV10": 3.6, "HSE06-D3(BJ)": 3.36, "rev-vdW-DF2": 3.01, "RPBE": 0.56, "ωB97M-V": 3.68}, {"member": "fluorinated β-Ga₂O₃(010), with 11.6 F per nm²", "note": "[Ga with 3 HCOO] → [vacancy] + Ga(HCOO)₃. By a learned potential, the surface with 3 HCOO on its Ga atom and 3 F fewer is metastable by about 0.9 eV. In r²SCAN+rVV10 the vacancy can heal by 1.2 eV. The whole face can rebuild to a lower form.", "r²SCAN+rVV10": 5.72, "HSE06-D3(BJ)": 5.15, "rev-vdW-DF2": 4.55, "RPBE": 1.91, "ωB97M-V": 5.72}, {"member": "α-AlF₃(01-12) at its fivefold site", "note": "[Al with 3 HCOO] → [vacancy] + Al(HCOO)₃. With 3 HCOO, 1 of the surface's own F has gone to a new site, and that state's energy includes this, on which the methods can differ much. By a learned potential, the surface with 3 HCOO on its Al atom and 3 F fewer is metastable by about 2.1 eV. In r²SCAN+rVV10 the vacancy can heal by 0.7 eV.", "r²SCAN+rVV10": 5.84, "HSE06-D3(BJ)": 5.14, "rev-vdW-DF2": 4.76, "ωB97M-V": 5.74}, {"member": "α-AlF₃(01-12) at its sixfold site", "note": "[Al with 3 HCOO] → [vacancy] + Al(HCOO)₃. By a learned potential, the surface with 3 HCOO on its Al atom and 3 F fewer is metastable by about 0.8 eV. In r²SCAN+rVV10 the vacancy can heal by 0.8 eV.", "r²SCAN+rVV10": 6.7, "HSE06-D3(BJ)": 6.07, "rev-vdW-DF2": 5.61, "RPBE": 2.85, "ωB97M-V": 6.56}, {"member": "α-AlF₃(01-12) with one added AlF₃ unit", "note": "[Al with 3 HCOO] → [vacancy] + Al(HCOO)₃. With 3 HCOO, the Al atom has moved 3.7 Å from its site.", "r²SCAN+rVV10": 4.85, "HSE06-D3(BJ)": 4.5, "rev-vdW-DF2": 4.22, "RPBE": 2.29, "ωB97M-V": 4.81}, {"member": "α-AlF₃(11-20)", "note": "[Al with 3 HCOO] → [vacancy] + Al(HCOO)₃. By a learned potential, the surface with 3 HCOO on its Al atom and 3 F fewer is metastable by about 0.3 eV. In r²SCAN+rVV10 the vacancy can heal by 0.9 eV.", "r²SCAN+rVV10": 6.23, "HSE06-D3(BJ)": 5.77, "rev-vdW-DF2": 5.3, "RPBE": 2.95, "ωB97M-V": 6.1}, {"member": "β-ZrF₄(-111)", "note": "[Zr with 3 HCOO] → [vacancy] + ZrF(HCOO)₃.", "r²SCAN+rVV10": 3.3, "HSE06-D3(BJ)": 2.93, "rev-vdW-DF2": 2.41, "RPBE": -0.07, "ωB97M-V": 3.34}, {"member": "β-ZrF₄(100)", "note": "[Zr with 3 HCOO] → [vacancy] + ZrF(HCOO)₃.", "r²SCAN+rVV10": 4.98, "HSE06-D3(BJ)": 4.55, "rev-vdW-DF2": 3.83, "RPBE": 0.67, "ωB97M-V": 5.1}, {"member": "β-ZrF₄(100) with one added ZrF₄ unit", "note": "[Zr with 3 HCOO] → [vacancy] + ZrF(HCOO)₃. It starts from a rebuilt surface, 0.06 eV below the prepared one in r²SCAN+rVV10, in which the Zr atom has 6 F as neighbours. HSE06-D3(BJ), rev-vdW-DF2 and above all RPBE put the prepared surface below the rebuilt one, which shifts their values wherever only one side is rebuilt.", "r²SCAN+rVV10": 3.54, "HSE06-D3(BJ)": 3.22, "rev-vdW-DF2": 2.77, "RPBE": 0.48, "ωB97M-V": 3.65}]}, {"quantity": "the energy of the whole removal from this site, in eV", "methods_and_checks": ["A model of a step in thermal atomic layer etching. Materials and reagents are varied systematically, so this pair needn't be a known or workable etch. Each value is the energy of its equation's right side less the left, so a large positive one is a very unfavourable step. What isn't in square brackets is a gas. Each gas is the one written molecule, though some would condense or form dimers, as those of Al and Ga do strongly. Plane-wave PAW DFT, with no zero-point terms. Learned potentials proposed the structures, r²SCAN+rVV10 converged them, and any other method is a single point on those. RPBE has no dispersion term, so can put a state that dispersion binds, as it does a large adsorbed molecule, far too high. This sort missed our check against the temperatures at which chlorosilanes and TiCl₄ begin to etch fluoride powders, which tests only an order. Over 17 cases, the energy of an atom's whole removal from one flat face in r²SCAN+rVV10 put 28 of 38 like pairs (74%) in the measured order, where the mark was 75% and chance gives 50%. Those cases rest on seven slabs, and no other ligand or sort of surface was tested. With two or more ligands on the atom, one search alone can miss a far lower form. "], "members": [{"member": "GaF₃(01-12) at its fivefold site", "note": "[surface] + 3 HCOOH → [vacancy] + Ga(HCOO)₃ + 3 HF. In r²SCAN+rVV10 the vacancy can heal by 1.1 eV.", "r²SCAN+rVV10": 4.03, "HSE06-D3(BJ)": 3.64, "rev-vdW-DF2": 3.21, "RPBE": 2.18, "ωB97M-V": 3.9}, {"member": "GaF₃(01-12) at its sixfold site", "note": "[surface] + 3 HCOOH → [vacancy] + Ga(HCOO)₃ + 3 HF. In r²SCAN+rVV10 the vacancy can heal by 1.0 eV.", "r²SCAN+rVV10": 3.94, "HSE06-D3(BJ)": 3.52, "rev-vdW-DF2": 3.1, "RPBE": 1.96, "ωB97M-V": 3.74}, {"member": "GaF₃(01-12) with one added GaF₃ unit", "note": "[surface] + 3 HCOOH → [vacancy] + Ga(HCOO)₃ + 3 HF.", "r²SCAN+rVV10": 2.27, "HSE06-D3(BJ)": 1.9, "rev-vdW-DF2": 1.63, "RPBE": 0.85, "ωB97M-V": 2.15}, {"member": "HfF₄(100)", "note": "[surface] + 3 HCOOH → [vacancy] + HfF(HCOO)₃ + 3 HF.", "r²SCAN+rVV10": 4.02, "HSE06-D3(BJ)": 3.7, "rev-vdW-DF2": 3.31, "RPBE": 1.99, "ωB97M-V": 3.98}, {"member": "HfF₄(100) with one added HfF₄ unit", "note": "[surface] + 3 HCOOH → [vacancy] + HfF(HCOO)₃ + 3 HF. It starts from a rebuilt surface, 0.09 eV below the prepared one in r²SCAN+rVV10, in which the Hf atom has 6 F as neighbours. HSE06-D3(BJ), rev-vdW-DF2 and above all RPBE put the prepared surface below the rebuilt one, which shifts their values wherever only one side is rebuilt.", "r²SCAN+rVV10": 2.59, "HSE06-D3(BJ)": 2.08, "rev-vdW-DF2": 1.89, "RPBE": 0.4, "ωB97M-V": 2.56}, {"member": "InF₃(01-12)", "note": "[surface] + 3 HCOOH → [vacancy] + In(HCOO)₃ + 3 HF.", "r²SCAN+rVV10": 3.33, "HSE06-D3(BJ)": 3.02, "rev-vdW-DF2": 2.56, "RPBE": 1.63, "ωB97M-V": 3.24}, {"member": "LaF₃(0001)", "note": "[surface] + 3 HCOOH → [vacancy] + La(HCOO)₃ + 3 HF.", "r²SCAN+rVV10": 6.1, "HSE06-D3(BJ)": 5.6, "rev-vdW-DF2": 5.28, "RPBE": 3.34, "ωB97M-V": 6.18}, {"member": "ScF₃(100) at its fivefold site", "note": "[surface] + 3 HCOOH → [vacancy] + Sc(HCOO)₃ + 3 HF. In r²SCAN+rVV10 the vacancy can heal by 0.5 eV. Its own record lists a doubt.", "r²SCAN+rVV10": 4.66, "HSE06-D3(BJ)": 5.16, "rev-vdW-DF2": 4.63, "RPBE": 4.82, "ωB97M-V": 4.67}, {"member": "ScF₃(100) at its sixfold site", "note": "[surface] + 3 HCOOH → [vacancy] + Sc(HCOO)₃ + 3 HF. Its own record lists a doubt.", "r²SCAN+rVV10": 4.19, "HSE06-D3(BJ)": 4.71, "rev-vdW-DF2": 4.2, "RPBE": 4.45, "ωB97M-V": 4.17}, {"member": "SnF₄(001)", "note": "[surface] + 3 HCOOH → [vacancy] + SnF(HCOO)₃ + 3 HF.", "r²SCAN+rVV10": 3.94, "HSE06-D3(BJ)": 3.62, "rev-vdW-DF2": 2.82, "RPBE": 1.56, "ωB97M-V": 3.8}, {"member": "YF₃(010)", "note": "[surface] + 3 HCOOH → [vacancy] + Y(HCOO)₃ + 3 HF.", "r²SCAN+rVV10": 5.94, "HSE06-D3(BJ)": 5.34, "rev-vdW-DF2": 5.17, "RPBE": 3.44, "ωB97M-V": 5.98}, {"member": "amorphous AlF₃", "note": "[surface] + 3 HCOOH → [vacancy] + Al(HCOO)₃ + 3 HF. Its own record lists a doubt.", "r²SCAN+rVV10": 4.18, "HSE06-D3(BJ)": 3.77, "rev-vdW-DF2": 3.7, "RPBE": 2.81, "ωB97M-V": 4.01}, {"member": "amorphous AlOF", "note": "[surface] + 3 HCOOH → [vacancy] + Al(HCOO)₃ + 3 HF. It starts from a rebuilt surface, 0.21 eV below the prepared one in r²SCAN+rVV10, in which the Al atom has 4 F and 2 O as neighbours. An O and an F have also traded sites about 5 Å from that atom, which gives 0.05 eV of that gain. Around the vacancy, 1 of the surface's own O has changed site. That state's energy includes this, on which the methods can differ much. In r²SCAN+rVV10 the vacancy can heal by 0.8 eV. Its own record lists a doubt.", "r²SCAN+rVV10": 5.36, "HSE06-D3(BJ)": 5.08, "rev-vdW-DF2": 4.6, "RPBE": 3.17, "ωB97M-V": 5.22}, {"member": "amorphous Al₂O₃ with 7.2 F per nm²", "note": "[surface] + 3 HCOOH → [vacancy] + Al(HCOO)₃ + 3 HF. The whole face can rebuild to a lower form. Its own record lists a doubt.", "r²SCAN+rVV10": 3.11, "HSE06-D3(BJ)": 3.06, "rev-vdW-DF2": 2.78, "RPBE": 2.13, "ωB97M-V": 2.97}, {"member": "amorphous GaF₃", "note": "[surface] + 3 HCOOH → [vacancy] + Ga(HCOO)₃ + 3 HF. In r²SCAN+rVV10 the vacancy can heal by 0.1 eV. Its own record lists a doubt.", "r²SCAN+rVV10": 2.37, "HSE06-D3(BJ)": 2.19, "rev-vdW-DF2": 1.93, "RPBE": 1.59, "ωB97M-V": 2.33}, {"member": "amorphous HfF₄", "note": "[surface] + 3 HCOOH → [vacancy] + HfF(HCOO)₃ + 3 HF. Its own record lists a doubt.", "r²SCAN+rVV10": 3.37, "HSE06-D3(BJ)": 3.2, "rev-vdW-DF2": 2.85, "RPBE": 1.9, "ωB97M-V": 3.35}, {"member": "amorphous HfOF₂", "note": "[surface] + 3 HCOOH → [vacancy] + HfF(HCOO)₃ + 3 HF. It starts from a rebuilt surface, 0.24 eV below the prepared one in r²SCAN+rVV10, in which the Hf atom has moved 2.1 Å and has 6 F and 1 O as neighbours. Its own record lists a doubt.", "r²SCAN+rVV10": 3.57, "HSE06-D3(BJ)": 3.12, "rev-vdW-DF2": 2.87, "ωB97M-V": 3.58}, {"member": "amorphous HfO₂ with 6.7 F per nm²", "note": "[surface] + 3 HCOOH → [vacancy] + HfF(HCOO)₃ + 3 HF. It starts from a rebuilt surface, 0.21 eV below the prepared one in r²SCAN+rVV10, in which the Hf atom has 5 F and 1 O as neighbours. An O and an F beside that atom have traded sites. Around the vacancy, 1 of the surface's own O has changed site. That state's energy includes this, on which the methods can differ much. The whole face can rebuild to a lower form. Its own record lists a doubt.", "r²SCAN+rVV10": 4.91, "HSE06-D3(BJ)": 4.74, "rev-vdW-DF2": 4.26, "RPBE": 3.16, "ωB97M-V": 4.96}, {"member": "fluorinated anatase TiO₂(101), with 10.3 F per nm²", "note": "[surface] + 3 HCOOH → [vacancy] + TiF(HCOO)₃ + 3 HF. Around the vacancy, 1 of the surface's own O has changed site. That state's energy includes this, on which the methods can differ much.", "r²SCAN+rVV10": 4.52, "HSE06-D3(BJ)": 4.72, "rev-vdW-DF2": 4.0, "RPBE": 2.93, "ωB97M-V": 4.59}, {"member": "fluorinated bixbyite In₂O₃(111), with 3.4 F per nm²", "note": "[surface] + 3 HCOOH → [vacancy] + In(HCOO)₃ + 3 HF.", "r²SCAN+rVV10": 5.12, "HSE06-D3(BJ)": 4.79, "rev-vdW-DF2": 4.25, "RPBE": 3.02, "ωB97M-V": 5.25}, {"member": "fluorinated bixbyite Y₂O₃(111), with 3.1 F per nm²", "note": "[surface] + 3 HCOOH → [vacancy] + Y(HCOO)₃ + 3 HF.", "r²SCAN+rVV10": 7.94, "HSE06-D3(BJ)": 7.68, "rev-vdW-DF2": 7.24, "RPBE": 5.77, "ωB97M-V": 8.16}, {"member": "fluorinated monoclinic HfO₂(-111), with 18.3 F per nm²", "note": "[surface] + 3 HCOOH → [vacancy] + HfF(HCOO)₃ + 3 HF. It starts from a rebuilt surface, 1.19 eV below the prepared one in r²SCAN+rVV10, in which the Hf atom has already come out onto the surface, 6.3 Å from its site, and has 6 F as neighbours. An O and an F have also traded sites 8 Å from that atom, which gives 0.2 eV of that gain. The whole face can rebuild to a lower form. Its own record lists a doubt.", "r²SCAN+rVV10": 3.16, "HSE06-D3(BJ)": 3.06, "rev-vdW-DF2": 2.81, "RPBE": 2.21, "ωB97M-V": 3.16}, {"member": "fluorinated monoclinic ZrO₂(-111), with 18.0 F per nm²", "note": "[surface] + 3 HCOOH → [vacancy] + ZrF(HCOO)₃ + 3 HF. It starts from a rebuilt surface, 0.85 eV below the prepared one in r²SCAN+rVV10, in which the Zr atom has already come out onto the surface, 6.4 Å from its site, and has 6 F as neighbours. An O and an F have also traded sites 8 Å from that atom, which gives 0.2 eV of that gain. The whole face can rebuild to a lower form. Its own record lists a doubt.", "r²SCAN+rVV10": 3.15, "HSE06-D3(BJ)": 3.07, "rev-vdW-DF2": 2.82, "RPBE": 2.19, "ωB97M-V": 3.16}, {"member": "fluorinated rutile SnO₂(110), with 9.3 F per nm²", "note": "[surface] + 3 HCOOH → [vacancy] + SnF(HCOO)₃ + 3 HF. Its own record lists a doubt.", "r²SCAN+rVV10": 5.34, "HSE06-D3(BJ)": 5.32, "rev-vdW-DF2": 4.24, "RPBE": 2.76, "ωB97M-V": 5.49}, {"member": "fluorinated α-Al₂O₃(0001), with 10.2 F per nm²", "note": "[surface] + 3 HCOOH → [vacancy] + Al(HCOO)₃ + 3 HF. It starts from a rebuilt surface, 0.97 eV below the prepared one in r²SCAN+rVV10, in which the Al atom has moved 5.5 Å and has 3 F and 3 O as neighbours. Its own record lists a doubt.", "r²SCAN+rVV10": 4.25, "HSE06-D3(BJ)": 4.13, "rev-vdW-DF2": 3.9, "RPBE": 3.24, "ωB97M-V": 4.12}, {"member": "fluorinated α-Al₂O₃(0001), with 15.3 F per nm²", "note": "[surface] + 3 HCOOH → [vacancy] + Al(HCOO)₃ + 3 HF. Its own record lists a doubt.", "r²SCAN+rVV10": 4.65, "HSE06-D3(BJ)": 4.45, "rev-vdW-DF2": 4.02, "RPBE": 2.83, "ωB97M-V": 4.48}, {"member": "fluorinated β-Ga₂O₃(010), with 11.6 F per nm²", "note": "[surface] + 3 HCOOH → [vacancy] + Ga(HCOO)₃ + 3 HF. In r²SCAN+rVV10 the vacancy can heal by 1.2 eV. The whole face can rebuild to a lower form.", "r²SCAN+rVV10": 4.24, "HSE06-D3(BJ)": 3.76, "rev-vdW-DF2": 3.46, "RPBE": 2.11, "ωB97M-V": 4.25}, {"member": "α-AlF₃(01-12) at its fivefold site", "note": "[surface] + 3 HCOOH → [vacancy] + Al(HCOO)₃ + 3 HF. In r²SCAN+rVV10 the vacancy can heal by 0.7 eV.", "r²SCAN+rVV10": 5.49, "HSE06-D3(BJ)": 5.08, "rev-vdW-DF2": 4.77, "RPBE": 3.61, "ωB97M-V": 5.28}, {"member": "α-AlF₃(01-12) at its sixfold site", "note": "[surface] + 3 HCOOH → [vacancy] + Al(HCOO)₃ + 3 HF. In r²SCAN+rVV10 the vacancy can heal by 0.8 eV.", "r²SCAN+rVV10": 5.55, "HSE06-D3(BJ)": 5.15, "rev-vdW-DF2": 4.83, "RPBE": 3.7, "ωB97M-V": 5.34}, {"member": "α-AlF₃(01-12) with one added AlF₃ unit", "note": "[surface] + 3 HCOOH → [vacancy] + Al(HCOO)₃ + 3 HF.", "r²SCAN+rVV10": 3.3, "HSE06-D3(BJ)": 3.04, "rev-vdW-DF2": 2.87, "RPBE": 2.19, "ωB97M-V": 3.13}, {"member": "α-AlF₃(11-20)", "note": "[surface] + 3 HCOOH → [vacancy] + Al(HCOO)₃ + 3 HF. In r²SCAN+rVV10 the vacancy can heal by 0.9 eV.", "r²SCAN+rVV10": 4.07, "HSE06-D3(BJ)": 3.75, "rev-vdW-DF2": 3.54, "RPBE": 2.61, "ωB97M-V": 3.87}, {"member": "β-ZrF₄(-111)", "note": "[surface] + 3 HCOOH → [vacancy] + ZrF(HCOO)₃ + 3 HF.", "r²SCAN+rVV10": 3.24, "HSE06-D3(BJ)": 3.02, "rev-vdW-DF2": 2.75, "RPBE": 1.82, "ωB97M-V": 3.2}, {"member": "β-ZrF₄(100)", "note": "[surface] + 3 HCOOH → [vacancy] + ZrF(HCOO)₃ + 3 HF.", "r²SCAN+rVV10": 3.94, "HSE06-D3(BJ)": 3.7, "rev-vdW-DF2": 3.29, "RPBE": 1.95, "ωB97M-V": 3.95}, {"member": "β-ZrF₄(100) with one added ZrF₄ unit", "note": "[surface] + 3 HCOOH → [vacancy] + ZrF(HCOO)₃ + 3 HF. It starts from a rebuilt surface, 0.06 eV below the prepared one in r²SCAN+rVV10, in which the Zr atom has 6 F as neighbours. HSE06-D3(BJ), rev-vdW-DF2 and above all RPBE put the prepared surface below the rebuilt one, which shifts their values wherever only one side is rebuilt.", "r²SCAN+rVV10": 2.59, "HSE06-D3(BJ)": 2.14, "rev-vdW-DF2": 1.93, "ωB97M-V": 2.57}]}, {"quantity": "the energy of the whole removal from the bulk crystal, in eV", "methods_and_checks": ["A model of a step in thermal atomic layer etching. Materials and reagents are varied systematically, so this pair needn't be a known or workable etch. Each value is the energy of its equation's right side less the left, so a large positive one is a very unfavourable step. What isn't in square brackets is a gas. Each gas is the one written molecule, though some would condense or form dimers, as those of Al and Ga do strongly. Plane-wave PAW DFT, with no zero-point terms. Learned potentials proposed the structures, r²SCAN+rVV10 converged them, and any other method is a single point on those. RPBE has no dispersion term, so can put a state that dispersion binds, as it does a large adsorbed molecule, far too high. This sort missed our check against the temperatures at which chlorosilanes and TiCl₄ begin to etch fluoride powders, which tests only an order. Over 17 cases, the energy of an atom's whole removal from one flat face in r²SCAN+rVV10 put 28 of 38 like pairs (74%) in the measured order, where the mark was 75% and chance gives 50%. Those cases rest on seven slabs, and no other ligand or sort of surface was tested. With two or more ligands on the atom, one search alone can miss a far lower form. "], "members": [{"member": "GaF₃(01-12) at its fivefold site", "note": "[Ga's share of the crystal] + 3 HCOOH → Ga(HCOO)₃ + 3 HF. It doesn't depend on the face.", "r²SCAN+rVV10": 2.2, "HSE06-D3(BJ)": 1.94, "rev-vdW-DF2": 1.69, "RPBE": 1.04, "ωB97M-V": 2.1}, {"member": "GaF₃(01-12) at its sixfold site", "note": "[Ga's share of the crystal] + 3 HCOOH → Ga(HCOO)₃ + 3 HF. It doesn't depend on the face.", "r²SCAN+rVV10": 2.2, "HSE06-D3(BJ)": 1.94, "rev-vdW-DF2": 1.69, "RPBE": 1.04, "ωB97M-V": 2.1}, {"member": "GaF₃(01-12) with one added GaF₃ unit", "note": "[Ga's share of the crystal] + 3 HCOOH → Ga(HCOO)₃ + 3 HF. It doesn't depend on the face.", "r²SCAN+rVV10": 2.2, "HSE06-D3(BJ)": 1.94, "rev-vdW-DF2": 1.69, "RPBE": 1.04, "ωB97M-V": 2.1}, {"member": "HfF₄(100)", "note": "[Hf's share of the crystal] + 3 HCOOH → HfF(HCOO)₃ + 3 HF. It doesn't depend on the face.", "r²SCAN+rVV10": 3.1, "HSE06-D3(BJ)": 2.86, "rev-vdW-DF2": 2.6, "RPBE": 1.67, "ωB97M-V": 3.07}, {"member": "HfF₄(100) with one added HfF₄ unit", "note": "[Hf's share of the crystal] + 3 HCOOH → HfF(HCOO)₃ + 3 HF. It doesn't depend on the face.", "r²SCAN+rVV10": 3.1, "HSE06-D3(BJ)": 2.86, "rev-vdW-DF2": 2.6, "RPBE": 1.67, "ωB97M-V": 3.07}, {"member": "InF₃(01-12)", "note": "[In's share of the crystal] + 3 HCOOH → In(HCOO)₃ + 3 HF. It doesn't depend on the face.", "r²SCAN+rVV10": 2.14, "HSE06-D3(BJ)": 1.94, "rev-vdW-DF2": 1.65, "RPBE": 1.09, "ωB97M-V": 2.08}, {"member": "LaF₃(0001)", "note": "[La's share of the crystal] + 3 HCOOH → La(HCOO)₃ + 3 HF. It doesn't depend on the face.", "r²SCAN+rVV10": 4.36, "HSE06-D3(BJ)": 4.13, "rev-vdW-DF2": 3.89, "RPBE": 2.67, "ωB97M-V": 4.41}, {"member": "ScF₃(100) at its fivefold site", "note": "[Sc's share of the crystal] + 3 HCOOH → Sc(HCOO)₃ + 3 HF. It doesn't depend on the face. Its own record lists a doubt.", "r²SCAN+rVV10": 3.38, "HSE06-D3(BJ)": 3.33, "rev-vdW-DF2": 3.12, "RPBE": 2.73, "ωB97M-V": 3.37}, {"member": "ScF₃(100) at its sixfold site", "note": "[Sc's share of the crystal] + 3 HCOOH → Sc(HCOO)₃ + 3 HF. It doesn't depend on the face. Its own record lists a doubt.", "r²SCAN+rVV10": 3.38, "HSE06-D3(BJ)": 3.33, "rev-vdW-DF2": 3.12, "RPBE": 2.73, "ωB97M-V": 3.37}, {"member": "SnF₄(001)", "note": "[Sn's share of the crystal] + 3 HCOOH → SnF(HCOO)₃ + 3 HF. It doesn't depend on the face.", "r²SCAN+rVV10": 1.51, "HSE06-D3(BJ)": 1.33, "rev-vdW-DF2": 1.01, "RPBE": 0.38, "ωB97M-V": 1.47}, {"member": "YF₃(010)", "note": "[Y's share of the crystal] + 3 HCOOH → Y(HCOO)₃ + 3 HF. It doesn't depend on the face.", "r²SCAN+rVV10": 4.19, "HSE06-D3(BJ)": 3.87, "rev-vdW-DF2": 3.69, "RPBE": 2.55, "ωB97M-V": 4.14}, {"member": "α-AlF₃(01-12) at its fivefold site", "note": "[Al's share of the crystal] + 3 HCOOH → Al(HCOO)₃ + 3 HF. It doesn't depend on the face.", "r²SCAN+rVV10": 3.22, "HSE06-D3(BJ)": 2.98, "rev-vdW-DF2": 2.85, "RPBE": 2.19, "ωB97M-V": 3.07}, {"member": "α-AlF₃(01-12) at its sixfold site", "note": "[Al's share of the crystal] + 3 HCOOH → Al(HCOO)₃ + 3 HF. It doesn't depend on the face.", "r²SCAN+rVV10": 3.22, "HSE06-D3(BJ)": 2.98, "rev-vdW-DF2": 2.85, "RPBE": 2.19, "ωB97M-V": 3.07}, {"member": "α-AlF₃(01-12) with one added AlF₃ unit", "note": "[Al's share of the crystal] + 3 HCOOH → Al(HCOO)₃ + 3 HF. It doesn't depend on the face.", "r²SCAN+rVV10": 3.22, "HSE06-D3(BJ)": 2.98, "rev-vdW-DF2": 2.85, "RPBE": 2.19, "ωB97M-V": 3.07}, {"member": "α-AlF₃(11-20)", "note": "[Al's share of the crystal] + 3 HCOOH → Al(HCOO)₃ + 3 HF. It doesn't depend on the face.", "r²SCAN+rVV10": 3.22, "HSE06-D3(BJ)": 2.98, "rev-vdW-DF2": 2.85, "RPBE": 2.19, "ωB97M-V": 3.07}, {"member": "β-ZrF₄(-111)", "note": "[Zr's share of the crystal] + 3 HCOOH → ZrF(HCOO)₃ + 3 HF. It doesn't depend on the face.", "r²SCAN+rVV10": 3.09, "HSE06-D3(BJ)": 2.89, "rev-vdW-DF2": 2.61, "RPBE": 1.67, "ωB97M-V": 3.08}, {"member": "β-ZrF₄(100)", "note": "[Zr's share of the crystal] + 3 HCOOH → ZrF(HCOO)₃ + 3 HF. It doesn't depend on the face.", "r²SCAN+rVV10": 3.09, "HSE06-D3(BJ)": 2.89, "rev-vdW-DF2": 2.61, "RPBE": 1.67, "ωB97M-V": 3.08}, {"member": "β-ZrF₄(100) with one added ZrF₄ unit", "note": "[Zr's share of the crystal] + 3 HCOOH → ZrF(HCOO)₃ + 3 HF. It doesn't depend on the face.", "r²SCAN+rVV10": 3.09, "HSE06-D3(BJ)": 2.89, "rev-vdW-DF2": 2.61, "RPBE": 1.67, "ωB97M-V": 3.08}], "agreement": {"margin": 0.03, "all methods but RPBE": {"on_each_member's_sign": {"agree": 18, "disagree": 0}, "on_each_pair's_order": {"agree": 110, "disagree": 0, "too_close_to_tell": 43}}, "all methods": {"on_each_member's_sign": {"agree": 18, "disagree": 0}, "on_each_pair's_order": {"agree": 106, "disagree": 7, "too_close_to_tell": 40}}, "HSE06-D3(BJ) against r²SCAN+rVV10": {"on_each_member's_sign": {"agree": 18, "disagree": 0}, "on_each_pair's_order": {"agree": 130, "disagree": 0, "too_close_to_tell": 23}, "mean_difference": -0.214, "mean_absolute_difference_as_percent_of_the_mean_size": 7.1, "mean_absolute_difference_in_changes_between_members_as_percent_of_their_mean_size": 8.7}, "rev-vdW-DF2 against r²SCAN+rVV10": {"on_each_member's_sign": {"agree": 18, "disagree": 0}, "on_each_pair's_order": {"agree": 133, "disagree": 0, "too_close_to_tell": 20}, "mean_difference": -0.441, "mean_absolute_difference_as_percent_of_the_mean_size": 14.7, "mean_absolute_difference_in_changes_between_members_as_percent_of_their_mean_size": 11.4}, "ωB97M-V against r²SCAN+rVV10": {"on_each_member's_sign": {"agree": 18, "disagree": 0}, "on_each_pair's_order": {"agree": 110, "disagree": 0, "too_close_to_tell": 43}, "mean_difference": -0.0617, "mean_absolute_difference_as_percent_of_the_mean_size": 2.2, "mean_absolute_difference_in_changes_between_members_as_percent_of_their_mean_size": 9.1}, "RPBE against r²SCAN+rVV10": {"on_each_member's_sign": {"agree": 18, "disagree": 0}, "on_each_pair's_order": {"agree": 126, "disagree": 7, "too_close_to_tell": 20}, "mean_difference": -1.2, "mean_absolute_difference_as_percent_of_the_mean_size": 39.9, "mean_absolute_difference_in_changes_between_members_as_percent_of_their_mean_size": 42.4}}}]}